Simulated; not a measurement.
{"subject": "Diffusion of one Nb adatom on monolayer WSe₂", "series": ["Adatoms on monolayer WSe₂, in which the adatom changes", "Nb adatoms on free-standing monolayers, in which the monolayer changes"], "substrate": "The cell has W₁₆Se₃₂ and one adatom, in 13.20 × 13.20 Å at 60°, and is 18.8 Å high. The sheet is free-standing, with no atom held, and its unstrained r²SCAN+rVV10 lattice constant is 3.299 Å. The clean slab was relaxed in each semilocal method, also from one random shake, which found nothing lower by over 0.02 eV.", "method": {"r²SCAN+rVV10": "Plane-wave PAW in the DFT code, with a cutoff of 450 eV (the middle of a smooth one), 2 × 2 k-points centred on Γ, Gaussian smearing of 0.01 eV extrapolated to zero, and a dipole correction. Spin is collinear, with a free moment. Each site and saddle is converged to 0.03 eV/Å on DFT's own forces, and each saddle's DFT curvature along its path is negative or nearly zero, unless a doubt says otherwise. Forces had an SCF tolerance of 1e-6 eV an atom, which is looser than the default. Each energy had the default, and the program's search for lower electronic states.", "rev-vdW-DF2": "Converged in the same way at its own lattice constant (+0.2%), with a cutoff of 420 eV. Its points began at r²SCAN+rVV10's, and it had no search of its own for other sites or paths.", "PBEsol": "Converged in the same way at its own lattice constant (-0.9%), with a cutoff of 420 eV. Its points began at r²SCAN+rVV10's, and it had no search of its own for other sites or paths.", "HSE06+D3(BJ)": "Single points on r²SCAN+rVV10's structures, at 420 eV, with the search for lower electronic states. D3 has its published weights, under which its coefficients can jump along a path, so the barriers are HSE06's without it. Only each route's highest saddle was repeated.", "search": "The learned potential PET-MAD-S v1.6.0 and then PET-OMat-S v1.0.0, corrected to this case's 36 r²SCAN+rVV10 points, proposed the structures. From 6 unlike places it found 3 sites and traced 2 paths between sites. Exchange with the surface's atoms isn't covered. Every energy here is DFT's, but which sites a saddle joins, and the stability of each point in other directions, rest on that corrected potential.", "left_out": "The energies have no zero-point or thermal part, and no spin–orbit coupling. The cell is neutral, and the surface has no defects but those named."}, "known_errors": ["Against 87 measured barriers on flat faces, mostly of metals, r²SCAN+rVV10's median error is 26% (0.08 eV), more often too high than too low, which misses our mark of 20%. Between cases that share an adatom or a substrate and differ by over 0.1 eV, it has the right order in 169 of 186 pairs, with a mean error of 47% of the mean difference. The measurements have errors too, and those of different laboratories sometimes differ severalfold. Only 9 of them aren't on metals (Ge(001), Si(001), TiO2(110), graphene), and there the median error is 31% (0.09 eV), or 26% in PBEsol.", "Against 26 measured adsorption energies of metal atoms, nearly all on metals, r²SCAN+rVV10's median error is 26% (0.53 eV; always guessing the measured median gives 15%), and it binds too strongly in 21. That misses our mark of 10%.", "A harder search from other starts, begun on another potential, was made for 10 random cases of this sort. It changed 1 of 8 barriers by over 0.03 eV (+0.03 eV), and 1 more had a value in only one of the searches. Rearranged structures are only met by chance, and it met one over 0.1 eV below the usual search's lowest in none of those cases. In one its lowest site was 0.4 eV (15%) higher.", "In 5 random cases on sheets, a wider cell changed barriers by a mean of 0.01 eV (2% of their mean size) and at most 0.02 eV, and adsorption energies by a mean of 0.03 eV (1% of their mean size) and at most 0.08 eV. In 1 case the larger cell gave no barrier."], "meanings": "An adsorption energy is from the clean slab and the free atom, and is negative where the atom binds. A barrier for hopping is the highest saddle on the lowest route that was found from the adatom's lowest site to a copy of it, less that site's energy. A structure counts as rearranged, and not as a site, if an atom of the slab has left its place, or if the adatom lies over 2 Å below where it would touch the slab from above (by covalent radii).", "doubts": ["Some of these results are doubtful; see the notes after them."], "energies_eV": {"barrier for hopping, in the easiest direction": {"r²SCAN+rVV10": 0.403, "HSE06": 0.368}, "adsorption energy": {"r²SCAN+rVV10": -1.684, "HSE06+D3(BJ)": -1.93}, "adsorption energy in the rearranged structure": {"r²SCAN+rVV10": -3.751}}, "agreement_between_methods": ["The barrier for hopping spans 0.327 eV among these 4 methods, or 64% of their mean size.", "The adsorption energy spans 0.565 eV among these 4 methods, or 29% of their mean size.", "They agree on the sign of each energy that more than one of them gives."], "rates_per_second": {"about": "At 25, 100, 250 and 400 °C, for crossing one copy of that saddle from the site that its barrier counts from, by transition-state theory with no tunnelling or recrossing. Every method takes r²SCAN+rVV10's prefactors, which treat the adatom alone, on a held slab, as a quantum harmonic oscillator. The prefactors haven't been checked against measurements, and an error of 0.1 eV in a barrier changes a rate 49-fold at 25 °C and 5.6-fold at 400 °C.", "hopping, in the easiest direction": {"prefactor": "1.0e13, 9.9e12, 9.8e12, 9.8e12 (from vibrations of 3.6, 3.7 and 4.2 THz at the site, and 1.7 and 3.4 THz across the saddle)", "r²SCAN+rVV10": "1.5e6, 3.6e7, 1.3e9, 9.4e9", "rev-vdW-DF2": "3.1e3, 2.5e5, 3.7e7, 6.0e8", "PBEsol": "1.8e1, 4.1e3, 2.0e6, 6.1e7", "HSE06": "6.0e6, 1.1e8, 2.8e9, 1.7e10", "fastest_over_slowest": "3.4e5, 2.6e4, 1.4e3, 2.8e2"}}, "routes_in_r²SCAN+rVV10": {"barrier for hopping, in the easiest direction": "Routes of this height span the whole plane. On the corrected potential one of them has 1 move, of 3.3 Å, and advances by (3.3, 0.0) Å."}, "sites_and_saddles_in_r²SCAN+rVV10": {"lowest site": {"place": "the site above W", "nearest_neighbours_A": "3 Se at 2.54, 1 W at 3.15", "height_over_the_clean_slab's_outermost_atom_A": 1.59, "most_displaced_atom_of_the_slab": "Se, by 0.15 Å", "adatom's_Bader_charge_e": 0.77, "adatom's_Hirshfeld_moment_muB": 3.13, "cell's_moment_muB": 5.0, "highest_filled_and_lowest_empty_level_at_the_sampled_k_points_from_the_vacuum_eV": {"r²SCAN+rVV10": [-3.89, -3.2], "HSE06+D3(BJ)": [-3.96, -2.89]}, "atoms_around_the_adatom_A": "Nb 0.00 0.00 0.00; Se 0.00 -2.03 -1.52; Se 1.76 1.02 -1.52; Se -1.76 1.02 -1.52; W 0.00 0.00 -3.15; Se 3.31 -1.91 -1.58; Se -3.32 -1.91 -1.58; Se 0.00 3.83 -1.58"}, "saddle of the hop": {"energy_over_the_lowest_site_eV": 0.403, "place": "0.6 Å from a hexagon's centre", "nearest_neighbours_A": "1 Se at 2.61, 1 Se at 2.84", "height_over_the_clean_slab's_outermost_atom_A": 2.13, "most_displaced_atom_of_the_slab": "Se, by 0.05 Å", "adatom's_Bader_charge_e": 0.46, "adatom's_Hirshfeld_moment_muB": 3.94, "cell's_moment_muB": 5.0, "highest_filled_and_lowest_empty_level_at_the_sampled_k_points_from_the_vacuum_eV": {"r²SCAN+rVV10": [-3.85, -3.34], "HSE06+D3(BJ)": [-3.88, -3.01]}, "adatom's_rough_share_of_the_motion_along_the_path": 0.97, "atoms_around_the_adatom_A": "Nb 0.00 0.00 0.00; Se 0.34 1.40 -2.17; Se -1.29 -1.44 -2.08; Se 1.98 -1.44 -2.11; Se -2.97 1.41 -2.12; W -1.33 0.45 -3.80"}, "rearranged structure": {"energy_over_the_lowest_site_eV": -2.067, "nearest_neighbours_A": "1 Se at 2.32, 2 Se at 2.67, 2 W at 2.70, 1 W at 3.19", "height_over_the_clean_slab's_outermost_atom_A": 0.31, "most_displaced_atom_of_the_slab": "Se, by 2.30 Å, with its neighbours 1 Nb at 2.32 Å", "adatom's_Bader_charge_e": 1.23, "adatom's_Hirshfeld_moment_muB": 0.36, "cell's_moment_muB": 1.0, "highest_filled_and_lowest_empty_level_at_the_sampled_k_points_from_the_vacuum_eV": {"r²SCAN+rVV10": [-5.36, -4.86]}, "atoms_around_the_adatom_A": "Nb 0.00 0.00 0.00; Se 1.13 -0.65 1.92; Se -2.63 -0.36 -0.31; Se -1.00 2.46 -0.31; W -0.99 -1.35 -2.11; W 0.68 1.53 -2.11; W 2.15 -1.24 -2.01; Se -0.99 -3.20 -0.37; Se 2.28 2.46 -0.37; W -2.66 1.53 -2.01; Se 0.61 -0.35 -3.78; Se 3.85 -0.36 -0.36; Se 2.23 -3.16 -0.36"}}, "clean_surface": {"band_edges_on_a_Γ_centred_3x3_mesh_from_the_vacuum_eV": {"r²SCAN+rVV10": [-5.35, -3.64], "HSE06+D3(BJ)": [-5.48, -3.44]}, "the_same_at_the_k_points_of_the_adatom's_runs,_which_can_miss_the_edges": {"r²SCAN+rVV10": [-5.51, -3.41], "HSE06+D3(BJ)": [-5.66, -3.18]}}, "free_atom": {"moment_muB": {"r²SCAN+rVV10": 5.0, "rev-vdW-DF2": 5.0, "PBEsol": 5.0, "HSE06+D3(BJ)": 5.0}, "has_fractional_occupations_in": ["rev-vdW-DF2", "PBEsol"]}, "notes_on_the_results": {"doubts": ["The search met a structure in which the atom has gone beneath the surface, or displaced or reacted with its atoms, and which is 2.07 eV lower in r²SCAN+rVV10. So any barriers are those of a metastable adatom, and the barrier to that structure, which wasn't calculated, may be lower.", "For the lowest site, the program warned in r²SCAN+rVV10 that it couldn't confirm the electronic state as the lowest."]}, "run_times": ["r²SCAN+rVV10 scan of a sheet's lattice constant in the DFT code (3 atoms): 15 s on 8 vCPUs (AMD EPYC).", "r²SCAN+rVV10 relaxation of a clean slab (48 atoms): 190 s on 16 vCPUs (AMD EPYC).", "search for sites and paths on the learned potential PET-MAD-S v1.6.0 (49 atoms): 98 s on 8 vCPUs (AMD EPYC).", "r²SCAN+rVV10 single points that steer the search in the DFT code, 7 runs (49 atoms): 102 to 350 s each on 16 vCPUs (AMD EPYC, AMD EPYC 9755, Intel Xeon, Intel Xeon 6975P-C).", "search for sites and paths on the learned potential PET-OMat-S v1.0.0, corrected to the DFT points so far, 4 runs (49 atoms): 123 to 218 s each on 8 vCPUs (AMD EPYC, Intel Xeon).", "r²SCAN+rVV10 points that settle a minimum, and its search for lower states, in the DFT code, 3 runs (49 atoms): 451 to 1,653 s each on 16 vCPUs (AMD EPYC, Intel Xeon).", "r²SCAN+rVV10 points that settle a saddle, and its search for lower states, in the DFT code (49 atoms): 1,375 s on 16 vCPUs (AMD EPYC).", "r²SCAN+rVV10 single point of a clean slab, with the search for lower states, in the DFT code (48 atoms): 168 s on 16 vCPUs (AMD EPYC).", "r²SCAN+rVV10 states of a free atom in the DFT code (1 atoms): 89 s on 8 vCPUs (AMD EPYC).", "r²SCAN+rVV10 single point of a clean slab, for its band edges, in the DFT code (48 atoms): 8 s on one H200.", "r²SCAN+rVV10 single points for the adatom's vibrations in the DFT code, 2 runs (49 atoms): 352 to 396 s each on 16 vCPUs (AMD EPYC 9755).", "rev-vdW-DF2 scan of a sheet's lattice constant in the DFT code (3 atoms): 22 s on 8 vCPUs (AMD EPYC).", "rev-vdW-DF2 relaxation of a clean slab, 2 runs (48 atoms): 28 to 226 s each on 16 vCPUs (Intel Xeon).", "rev-vdW-DF2 single point of a clean slab, with the search for lower states, in the DFT code (48 atoms): 161 s on 16 vCPUs (Intel Xeon).", "rev-vdW-DF2 states of a free atom in the DFT code (1 atoms): 267 s on 8 vCPUs (AMD EPYC).", "rev-vdW-DF2 points that settle a minimum, and its search for lower states, in the DFT code (49 atoms): 437 s on 16 vCPUs (Intel Xeon).", "rev-vdW-DF2 points that settle a saddle, and its search for lower states, in the DFT code (49 atoms): 528 s on 16 vCPUs (Intel Xeon).", "PBEsol scan of a sheet's lattice constant in the DFT code (3 atoms): 18 s on 8 vCPUs (AMD EPYC).", "PBEsol relaxation of a clean slab, 2 runs (48 atoms): 20 to 72 s each on 16 vCPUs (AMD EPYC, Intel Xeon).", "PBEsol single point of a clean slab, with the search for lower states, in the DFT code (48 atoms): 121 s on 16 vCPUs (Intel Xeon).", "PBEsol states of a free atom in the DFT code (1 atoms): 28 s on 8 vCPUs (AMD EPYC).", "PBEsol points that settle a minimum, and its search for lower states, in the DFT code (49 atoms): 496 s on 16 vCPUs (Intel Xeon).", "PBEsol points that settle a saddle, and its search for lower states, in the DFT code (49 atoms): 280 s on 16 vCPUs (AMD EPYC).", "HSE06+D3(BJ) single point of a clean slab, with the search for lower states, in the DFT code (48 atoms): 1,375 s on 32 vCPUs (AMD EPYC 9755).", "HSE06+D3(BJ) states of a free atom in the DFT code (1 atoms): 329 s on 8 vCPUs (AMD EPYC 9755).", "HSE06+D3(BJ) single point of a clean slab, for its band edges, in the DFT code (48 atoms): 103 s on 32 vCPUs (AMD EPYC 9755).", "HSE06+D3(BJ) single points, with the search for lower states, in the DFT code (49 atoms): 93 s on one H100."]}